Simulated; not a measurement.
{"material": "amorphous Zr₅₃Sr₄₇ oxynitride with 17% N", "nominal_atomic_percent": {"N": 9.95, "O": 48.56, "Sr": 19.5, "Zr": 21.99}, "how_its_cells_were_made": "The learned potential PET-MAD-S 1.6 cooled 6 melts of about 100 atoms (starting temperature 4100 to 4500 K) at 90 to 99 K/ps, with its pressure corrected to DFT's, to 45% of their starting temperature, and then to 300 K in a few ps. VASP, in r²SCAN+rVV10 without spin, then relaxed each glass's atoms and volume at 0 K. Springs kept the hot anions from pairing. So fast a quench leaves more disorder than a real glass has, and the composition may really crystallise or unmix.", "cell": "Number 5 of 6. One cell's values scatter about the glass's.", "atoms_in_the_cell": {"N": 10, "O": 49, "Sr": 20, "Zr": 22}, "structure": {"method": "A learned potential's quench, last relaxed in r²SCAN+rVV10 by our DFT code.", "cubic_cell_side_angstrom": 11.654, "positions_angstrom": {"N": [[2.58, 8.55, 10.23], [2.8, 9.24, 4.28], [4.67, 0.07, 0.48], [2.2, 0.42, 3.09], [8.78, 7.88, 10.95], [1.68, 4.41, 7.58], [4.09, 6.59, 8.94], [2.33, 5.88, 5.07], [11.52, 4.19, 3.4], [0.18, 9.18, 6.51]], "O": [[10.38, 10.54, 11.34], [4.93, 1.24, 3.61], [4.94, 2.86, 1.19], [5.46, 7.79, 3.94], [1.03, 6.03, 10.29], [1.73, 2.09, 9.16], [11.33, 11.21, 2.77], [4.83, 4.89, 6.51], [8.31, 5.75, 6.77], [7.75, 1.65, 0.0], [0.09, 3.45, 11.0], [8.08, 11.31, 3.89], [10.57, 11.14, 8.45], [6.42, 3.22, 4.79], [10.5, 1.36, 4.52], [0.87, 0.57, 6.78], [7.49, 1.12, 6.39], [11.17, 2.13, 1.57], [9.79, 2.62, 8.93], [1.88, 5.52, 1.4], [7.77, 5.16, 3.1], [5.13, 9.88, 9.61], [2.33, 2.92, 1.81], [5.5, 10.6, 5.21], [1.55, 2.7, 5.07], [10.01, 5.65, 9.24], [5.74, 1.27, 9.48], [8.65, 8.33, 2.52], [4.35, 6.68, 0.58], [7.91, 10.98, 9.67], [11.2, 8.14, 0.68], [10.51, 3.81, 6.42], [7.78, 2.16, 2.93], [2.07, 9.5, 1.08], [5.55, 8.42, 7.15], [7.54, 10.4, 0.82], [11.3, 6.52, 5.3], [0.23, 8.63, 3.63], [1.21, 11.01, 9.97], [2.99, 7.91, 6.71], [4.78, 4.91, 2.81], [7.39, 4.24, 8.96], [3.77, 1.93, 6.83], [2.96, 10.45, 7.69], [10.46, 5.4, 0.74], [7.04, 4.48, 0.6], [11.26, 8.47, 9.57], [8.53, 8.85, 7.9], [3.24, 4.28, 10.76]], "Sr": [[3.26, 7.02, 2.88], [6.02, 2.82, 7.36], [6.96, 6.89, 8.59], [7.0, 6.67, 1.33], [10.01, 1.29, 6.93], [3.25, 0.05, 5.3], [9.25, 3.57, 4.35], [3.89, 3.52, 4.65], [5.74, 3.43, 10.55], [6.68, 9.77, 2.99], [3.51, 0.35, 9.63], [9.06, 3.64, 11.12], [4.35, 9.35, 0.19], [11.25, 1.1, 10.4], [6.58, 5.83, 5.09], [10.21, 10.29, 4.63], [6.64, 10.64, 7.64], [9.21, 0.63, 1.84], [10.31, 7.32, 7.31], [10.53, 6.75, 2.9]], "Zr": [[1.28, 7.99, 5.3], [9.22, 4.33, 8.0], [0.84, 10.52, 7.84], [3.86, 8.73, 8.53], [1.44, 4.06, 9.72], [3.56, 4.4, 1.2], [0.84, 9.38, 11.05], [0.33, 4.08, 1.41], [0.59, 4.7, 5.29], [9.43, 9.77, 9.4], [3.81, 1.18, 1.91], [3.22, 5.82, 7.07], [10.67, 6.77, 10.85], [0.43, 1.64, 3.37], [6.64, 0.19, 11.03], [6.82, 1.11, 4.51], [1.43, 10.15, 2.83], [3.01, 6.6, 10.63], [6.56, 3.67, 2.4], [9.25, 9.16, 0.76], [1.89, 2.34, 7.12], [4.57, 8.82, 5.38]]}}, "density": {"method": "The volume that VASP's r²SCAN+rVV10 gave after the learned potential's quench.", "known_error": "It was 4% from the measured density (root mean square) in 45 oxide glasses and dense films.", "g_per_cm3": 4.91}, "thermal_conductivity": {"method": "Calculated by the harmonic theory of Allen and Feldman, in r²SCAN+rVV10 without spin, by our plane-wave PAW DFT code. That relaxed the cell's atoms again at its volume, to 0.003 eV/Å, and found its force constants by perturbation theory, at 500 eV and Γ. They were interpolated to 4×4×4 wavevectors, with the long-ranged forces of the Born charges. A mode's diffusivity sums its couplings to the others by the heat flux, and we gave that sum's delta function a Gaussian's standard deviation of 0.93 meV, which is four spacings of the lower half of the modes. The modes have Bose–Einstein statistics, and the structure is frozen at every temperature. Anharmonicity, the long free paths of sound waves, any electrons' heat and a film's interfaces are left out.", "known_error": "It usually reads low, and it failed its check on films. For about 55 bulk oxide glasses at room temperature, it gave a median 0.8 of the measured value, and 0.65 to 1.1 for eight in ten. About a quarter of those were measured as diffusivities, which we multiplied by our own heat capacities. For 19 oxide and nitride films the median was 0.8 too, but that range was 0.5 to 1.6, and it predicted the changes between one laboratory's films no better than assuming none. In–Zn and In–Ga–Zn oxides read 0.45 to 0.75, and no oxide of Hf or Zr could be checked. Other temperatures are nearly unchecked, and the cold values can be much lower still, as Si₃N₄'s was at 100 K.", "at_300_k_w_per_m_k": 0.754, "along_x_y_and_z_at_300_k_w_per_m_k": [0.683, 0.789, 0.791], "by_temperature_w_per_m_k": {"100 K": 0.43, "150 K": 0.563, "200 K": 0.653, "250 K": 0.713, "300 K": 0.754, "400 K": 0.804, "500 K": 0.831, "600 K": 0.846}}, "dielectric_response": {"method": "Perturbation theory in r²SCAN+rVV10 by our DFT code, on a shifted 2×2×2 mesh, with the ions' part from the harmonic modes at Γ. One soft mode can dominate that part in a cell.", "known_error": "These weren't themselves checked against measurements. In 356 oxide cells both constants were a median 2% above those of a method in VASP, whose static constant erred by about 25% against measured oxides. That one was 1.6 to 1.8 times too high for five of nine films with much La or Zr, and only 0.4 to 0.6 of the four highest measured constants, those of Nb₂O₅, SrTa₂O₆, LaLuO₃ and a bismuth borate.", "electronic_dielectric_constant": 4.22, "static_dielectric_constant": 17.2, "mean_born_charges_e": {"N": -2.97, "O": -2.44, "Sr": 2.53, "Zr": 4.49}}, "run_times": ["r²SCAN+rVV10 relaxation, perturbation theory with a field and Allen–Feldman sums in our DFT code (101 atoms): 768 s on 16 vCPUs (AMD EPYC)."]}